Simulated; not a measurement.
{"formula": "Rb2GaF5", "space_group": "P4/mmm", "property": "spin–orbit splittings at the band edges", "method": {"name": "r²SCAN with spin–orbit coupling", "program": "dft", "known_error": "In our tests on 11 semiconductors with no atom heavier than tellurium, r²SCAN's split-off energies were typically 5% under the measured ones (in Carrier and Wei, arXiv:cond-mat/0403409), while its gaps are usually too narrow, and its spin splittings have had only one test against measurement (Sakano et al., arXiv:1205.3005)."}, "notes": ["The bands, and so the gap, were made self-consistent with spin–orbit coupling, with no atom moved.", "The crystal has an inversion, which with time reversal keeps every level twofold, so no band's spins are split.", "The remaining notes are on the crystal's structure and ground state.", "The gap of a halide in r²SCAN is typically 25 to 35% too narrow, by our tests."], "caution": "The crystal's structure or ground state is in some doubt; see the notes after the results.", "structure": {"cell": {"a": 6.188, "c": 3.912}, "sites": [["Rb", "2e", 0, 0.5, 0.5], ["Ga", "1a", 0, 0, 0], ["F", "1b", 0, 0, 0.5], ["F", "4j", 0.2136, 0.2136, 0]], "relaxed_in": "r²SCAN", "starting_structure": "a calculated one, made by putting other elements into a structure from the Materials Project or the Crystallography Open Database and relaxing it with the learned potential PET-OMat"}, "values": {"r²SCAN_gap_without_the_coupling_eV": 6.66, "r²SCAN_gap_with_the_coupling_eV": 6.66, "valence_top_at": "Z", "conduction_bottom_at": "Γ", "valence_spin_splitting_meV": 0, "valence_spin_splitting_coefficient_α_eV_Å": 0, "conduction_spin_splitting_meV": 0, "conduction_spin_splitting_coefficient_α_eV_Å": 0}, "ground_state": {"method": "r²SCAN", "program": "dft", "energy_above_hull_meV_per_atom": 8, "magnetic_order": "none"}, "notes_on_the_results": {"notes": ["Without the coupling, neither edge is a threefold level that lies clear of the other bands, so no split-off energy is given.", "The remaining notes are on the crystal's structure and ground state.", "The crystal lies 8 meV per atom above another structure of this formula, one built by analogy with a form of Rb₂CrF₅, in space group Pnma."]}, "run_times": {"this_property": ["r²SCAN+SOC single point with band energies (8 atoms, 72 k-points, with a search for the band edges over many further k-points): 5 s on 16 vCPUs (AMD EPYC)."]}}